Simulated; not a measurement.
{"material": "amorphous SiO₂/largely crystalline HfO₂ with an oxide layer of 75% Ca and 25% In", "family": "dipole layers between amorphous silica and largely crystalline hafnia", "design": {"dopant": "In", "codopant": "Ca", "share": 75}, "added_cations_1e14_per_cm2": {"Ca": 5.44, "In": 1.81}, "method": "Learned potentials made this structure. NEP89 quenched the two films, and PET-MAD relaxed them, and then, with every mass set to 25 u, melted the middle of the stack at 5000 K, held it at 3200 K for 4.5 ps, cooled it to 1400 K in 9 ps and then to 100 K, and relaxed it. r²SCAN at 500 eV (PAW, Γ point, dipole correction) then relaxed it for up to 12 steps, towards 0.12 eV/Å. Atoms tagged 0 stayed where the potentials put them, and those tagged 2 moved as one body. The undoped stacks' and crystalline oxides' values were calculated beforehand in the DFT code, with the same PAW files. A threshold shift is the vacuum step of a blank, which is the same stack with a layer of HfO₂, less this stack's.", "check_against_measurements": "This method missed its check: for six elements, differences between mean shifts were 0.32 V off, where 0.25 was allowed and predicting no change gives 0.44. That supports a large change's direction, and not its size. The other quantities are unchecked. No measured shift was compared for Ca. No measured shift was compared for In.", "limits": "There is no silicon channel, gate metal or fixed charge, and the layer was put at the interface by hand. The potentials have no explicit long-range electrostatics. PET-MAD's energies favour large dipoles more than r²SCAN's do, so it probably exaggerates differences between layers. The slab's free faces can set its gap. The melt's height is fixed by an assumed volume for each oxide, which the added thickness mostly repeats.", "note": "This is one small glass. Its step scatters from glass to glass by 0.6 to 1.2 V, depending on the layer, so only the mean of many is a prediction. A state's shares are as the DFT code divides it among the atoms, and another division would give other shares.", "zero_of_the_shifts": "The blank only adds HfO₂ to HfO₂, which should shift nothing, yet its vacuum step lies 0.26 ± 0.05 V from that of the stack with no layer, for an unknown cause. So the zero of these shifts is unsure by about that much, and those from the blank were mostly more negative than the measured ones.", "threshold_shift_of_all_cells_V": {"mean": -0.703, "standard_error": 0.071, "cells": 127, "mean_from_the_stack_with_no_layer": -0.442}, "r2SCAN": {"vacuum_step_hafnia_less_silica_eV": -0.121, "slab_gap_eV": 3.637, "highest_filled_state_shares": {"Si": 0.0, "O": 0.95, "Hf": 0.04, "Ca": 0.0, "In": 0.0}, "lowest_empty_state_shares": {"Si": 0.28, "O": 0.65, "Hf": 0.01, "Ca": 0.06, "In": 0.0}, "threshold_shift_V": -1.298, "largest_force_left_eV_per_angstrom": 0.092, "dopants": {"Ca": {"effective_coordination_number": 5.46, "oxygen_bond_angstrom": 2.419, "share_of_its_oxygens_on_Si": 0.47, "share_of_its_oxygens_on_Hf": 0.7}, "In": {"effective_coordination_number": 5.51, "oxygen_bond_angstrom": 2.153, "share_of_its_oxygens_on_Si": 0.15, "share_of_its_oxygens_on_Hf": 0.85}}, "Si_O_Si_bridges": 42, "oxygens_on_one_Si": 12, "O_O_bonds": 0}, "structure_from_the_learned_potentials": {"cell_angstrom": [10.5, 10.5, 29.0], "elements": "Si O O Si Si Si Si O O Si Si O Si O O O O O O Si O O Si O O O O Si O Si O Si O O O O O O Si O O O Si O Si O Si Si O Si O Si Si O O Si O O O O O O O Si O Si O O O O O O O O O Hf Hf Hf O O O Hf O Hf O Hf O Hf Hf Hf O O O Hf O O Hf Hf O O Hf Hf O O O Hf O O Hf O O Hf O O O O O Hf Hf O O Hf O O Hf O O Hf Hf O O O O O O O O O O O Hf O O O O Ca Ca Ca Ca O O O O O In O Ca O In O Ca", "tags": "00011000001101010111011001100101111101110100111110001101111001001010101012121222221222212211211211212121112211121121212211221222211121121121112211111111111111111", "positions_angstrom": [[0.76, 0.581, 6.169], [4.452, 4.374, 8.335], [8.65, 3.185, 7.058], [3.082, 3.645, 12.312], [9.152, 5.665, 10.22], [4.683, 7.5, 6.868], [5.706, 1.906, 6.262], [0.191, 9.733, 6.876], [2.17, 0.05, 5.516], [8.631, 1.666, 6.469], [6.66, 6.918, 15.453], [4.902, 8.375, 10.953], [9.533, 9.768, 8.018], [0.82, 0.79, 15.147], [4.379, 6.017, 6.256], [2.943, 1.727, 19.574], [1.183, 1.844, 7.094], [0.999, 1.073, 9.99], [8.461, 4.848, 11.446], [7.996, 0.733, 12.504], [5.341, 3.475, 5.997], [5.664, 10.39, 9.8], [7.212, 3.74, 11.45], [3.704, 10.429, 7.772], [3.813, 7.754, 8.224], [4.343, 0.096, 12.334], [10.377, 6.676, 10.679], [9.352, 4.511, 7.662], [2.787, 3.875, 6.358], [1.54, 7.677, 14.41], [4.206, 8.718, 5.878], [1.392, 4.796, 14.575], [9.86, 9.736, 9.556], [6.222, 4.562, 12.407], [8.009, 0.644, 14.093], [6.961, 10.016, 11.936], [7.197, 1.58, 5.719], [8.207, 6.725, 14.945], [4.916, 4.558, 9.85], [6.36, 3.817, 10.036], [8.646, 0.603, 7.711], [3.824, 4.272, 10.993], [1.56, 3.396, 7.306], [2.054, 3.38, 8.851], [4.008, 7.468, 9.865], [1.415, 7.266, 12.826], [1.147, 7.597, 11.293], [2.214, 2.157, 9.983], [2.494, 7.275, 10.401], [7.62, 7.162, 8.017], [9.89, 1.242, 5.476], [4.726, 0.668, 8.802], [5.393, 9.963, 11.375], [2.164, 2.517, 11.577], [8.622, 8.436, 8.014], [0.091, 10.464, 10.759], [7.839, 6.622, 9.651], [3.68, 1.541, 9.698], [4.139, 3.032, 13.36], [9.582, 4.357, 9.258], [0.354, 4.46, 7.027], [0.964, 9.223, 11.344], [4.675, 0.869, 5.542], [4.265, 4.461, 6.711], [9.496, 0.477, 11.833], [3.661, 10.243, 6.146], [5.048, 6.194, 10.017], [8.454, 5.859, 7.433], [6.387, 8.471, 15.663], [5.608, 1.663, 7.878], [7.553, 2.23, 11.893], [6.298, 7.531, 7.13], [3.57, 3.619, 17.982], [6.596, 1.545, 23.522], [8.059, 4.485, 19.005], [5.158, 1.544, 21.996], [9.675, 3.244, 19.109], [10.413, 5.039, 21.992], [6.27, 10.293, 21.709], [9.04, 5.038, 23.46], [3.744, 6.799, 21.517], [10.408, 1.543, 21.993], [5.924, 0.364, 17.435], [5.155, 8.545, 22.002], [3.742, 10.297, 21.514], [7.743, 10.292, 23.094], [9.002, 3.284, 21.509], [3.41, 7.563, 19.268], [7.746, 6.792, 23.094], [7.746, 3.289, 23.092], [3.796, 9.972, 18.559], [7.313, 3.767, 15.158], [3.784, 8.549, 23.474], [8.833, 5.05, 16.006], [0.002, 1.321, 19.928], [8.996, 6.794, 21.51], [5.836, 10.118, 19.259], [9.165, 10.3, 19.071], [1.344, 8.544, 23.521], [10.469, 4.998, 19.947], [2.493, 6.794, 23.099], [6.607, 3.237, 19.424], [6.279, 3.292, 21.701], [3.592, 1.063, 16.088], [7.554, 9.152, 19.193], [4.221, 1.681, 17.795], [1.029, 3.291, 21.701], [6.601, 5.04, 23.522], [0.844, 2.217, 16.512], [9.695, 6.174, 17.503], [5.935, 3.062, 17.585], [2.495, 3.292, 23.095], [0.976, 3.237, 18.303], [2.344, 5.853, 19.266], [1.022, 6.794, 21.708], [5.225, 8.29, 19.948], [1.02, 10.295, 21.708], [0.469, 6.828, 18.866], [2.491, 10.295, 23.098], [9.036, 8.544, 23.464], [1.912, 6.248, 15.098], [5.588, 4.227, 14.322], [3.786, 1.544, 23.47], [3.751, 3.29, 21.513], [4.809, 5.109, 17.479], [6.271, 6.795, 21.71], [1.349, 5.041, 23.521], [10.407, 8.544, 21.994], [5.162, 5.041, 21.997], [2.027, 4.612, 13.058], [9.449, 3.044, 16.886], [1.679, 7.991, 17.754], [8.992, 10.294, 21.507], [5.462, 4.98, 19.736], [5.466, 1.523, 19.898], [6.596, 8.543, 23.524], [2.142, 8.622, 20.272], [8.105, 1.735, 19.051], [1.344, 1.547, 23.523], [2.605, 8.851, 14.827], [2.016, 0.026, 19.618], [1.268, 0.496, 17.814], [3.79, 5.043, 23.466], [9.036, 1.538, 23.467], [10.145, 8.566, 19.708], [6.446, 6.771, 12.033], [8.553, 9.146, 15.179], [7.589, 1.703, 16.329], [7.343, 6.736, 19.445], [0.117, 8.27, 14.935], [4.371, 7.058, 17.552], [9.274, 10.166, 17.103], [10.264, 4.814, 14.676], [1.841, 3.51, 15.435], [0.933, 9.539, 16.387], [5.774, 6.319, 14.198], [4.351, 9.155, 16.326], [4.326, 4.691, 15.678], [2.416, 3.776, 19.689], [6.712, 5.93, 16.798], [2.891, 0.799, 13.963]]}, "structure_after_r2SCAN": {"cell_angstrom": [10.5, 10.5, 29.0], "elements": "Si O O Si Si Si Si O O Si Si O Si O O O O O O Si O O Si O O O O Si O Si O Si O O O O O O Si O O O Si O Si O Si Si O Si O Si Si O O Si O O O O O O O Si O Si O O O O O O O O O Hf Hf Hf O O O Hf O Hf O Hf O Hf Hf Hf O O O Hf O O Hf Hf O O Hf Hf O O O Hf O O Hf O O Hf O O O O O Hf Hf O O Hf O O Hf O O Hf Hf O O O O O O O O O O O Hf O O O O Ca Ca Ca Ca O O O O O In O Ca O In O Ca", "tags": "00011000001101010111011001100101111101110100111110001101111001001010101012121222221222212211211211212121112211121121212211221222211121121121112211111111111111111", "positions_angstrom": [[0.76, 0.581, 6.169], [4.452, 4.374, 8.335], [8.65, 3.185, 7.058], [3.145, 3.639, 12.242], [9.178, 5.685, 10.205], [4.683, 7.5, 6.868], [5.706, 1.906, 6.262], [0.191, 9.733, 6.876], [2.17, 0.05, 5.516], [8.631, 1.666, 6.469], [6.716, 6.941, 15.256], [4.938, 8.364, 10.94], [9.533, 9.768, 8.018], [0.827, 0.745, 14.988], [4.379, 6.017, 6.256], [2.967, 1.793, 19.387], [1.183, 1.844, 7.094], [1.01, 1.089, 9.95], [8.489, 4.885, 11.44], [8.026, 0.765, 12.414], [5.341, 3.475, 5.997], [5.675, 10.37, 9.767], [7.255, 3.759, 11.377], [3.704, 10.429, 7.772], [3.813, 7.754, 8.224], [4.413, 0.094, 12.313], [10.405, 6.697, 10.621], [9.352, 4.511, 7.662], [2.787, 3.875, 6.358], [1.616, 7.712, 14.317], [4.206, 8.718, 5.878], [1.434, 4.906, 14.321], [9.873, 9.736, 9.543], [6.214, 4.549, 12.298], [7.998, 0.71, 13.994], [7.022, 10.014, 11.863], [7.197, 1.58, 5.719], [8.208, 6.761, 14.616], [4.995, 4.562, 9.816], [6.465, 3.859, 9.929], [8.646, 0.603, 7.711], [3.902, 4.167, 10.903], [1.56, 3.396, 7.306], [2.054, 3.38, 8.851], [4.044, 7.457, 9.86], [1.456, 7.289, 12.75], [1.185, 7.606, 11.229], [2.228, 2.162, 9.976], [2.526, 7.255, 10.357], [7.62, 7.162, 8.017], [9.89, 1.242, 5.476], [4.726, 0.668, 8.802], [5.442, 9.943, 11.345], [2.18, 2.5, 11.575], [8.622, 8.436, 8.014], [0.13, 10.47, 10.727], [7.859, 6.637, 9.645], [3.685, 1.526, 9.701], [4.162, 2.999, 13.309], [9.582, 4.357, 9.258], [0.354, 4.46, 7.027], [1.029, 9.235, 11.27], [4.675, 0.869, 5.542], [4.265, 4.461, 6.711], [9.54, 0.48, 11.799], [3.661, 10.243, 6.146], [5.088, 6.193, 9.999], [8.454, 5.859, 7.433], [6.42, 8.497, 15.433], [5.608, 1.663, 7.878], [7.599, 2.235, 11.755], [6.298, 7.531, 7.13], [3.746, 3.78, 18.056], [6.659, 1.637, 23.331], [8.199, 4.576, 18.798], [5.22, 1.636, 21.805], [9.805, 3.317, 18.779], [10.476, 5.131, 21.801], [6.333, 10.385, 21.518], [9.103, 5.13, 23.269], [3.807, 6.891, 21.326], [10.471, 1.635, 21.802], [5.836, 0.457, 17.177], [5.218, 8.637, 21.811], [3.805, 10.389, 21.323], [7.806, 10.384, 22.903], [9.065, 3.376, 21.318], [3.494, 7.662, 19.118], [7.809, 6.883, 22.904], [7.809, 3.38, 22.901], [3.805, 10.006, 18.394], [7.385, 3.8, 14.987], [3.847, 8.641, 23.283], [8.943, 5.08, 15.785], [0.05, 1.496, 19.767], [9.059, 6.886, 21.319], [5.926, 10.198, 19.025], [9.334, 10.412, 18.792], [1.407, 8.636, 23.33], [10.637, 5.023, 19.722], [2.556, 6.886, 22.908], [6.772, 3.332, 19.283], [6.342, 3.384, 21.51], [3.145, 1.437, 16.209], [7.649, 9.312, 18.948], [4.278, 1.854, 17.764], [1.092, 3.383, 21.51], [6.664, 5.132, 23.331], [1.166, 2.198, 16.292], [9.829, 6.225, 17.249], [6.039, 3.152, 17.469], [2.558, 3.383, 22.904], [1.143, 3.261, 18.034], [2.435, 5.964, 19.077], [1.085, 6.885, 21.517], [5.33, 8.396, 19.758], [1.083, 10.386, 21.517], [0.559, 6.892, 18.651], [2.554, 10.387, 22.907], [9.099, 8.635, 23.274], [2.034, 6.278, 14.97], [5.618, 4.22, 14.248], [3.849, 1.636, 23.28], [3.814, 3.382, 21.322], [4.975, 5.198, 17.401], [6.334, 6.886, 21.52], [1.412, 5.133, 23.33], [10.47, 8.636, 21.803], [5.225, 5.133, 21.806], [2.156, 4.756, 12.837], [9.599, 3.184, 16.632], [1.785, 8.033, 17.549], [9.055, 10.386, 21.316], [5.659, 5.113, 19.559], [5.562, 1.606, 19.688], [6.659, 8.635, 23.333], [2.191, 8.664, 20.131], [8.222, 1.813, 18.74], [1.406, 1.639, 23.332], [2.66, 8.915, 14.693], [2.075, 0.058, 19.487], [0.961, 0.348, 17.841], [3.852, 5.134, 23.275], [9.099, 1.63, 23.276], [10.196, 8.614, 19.481], [6.563, 6.761, 12.045], [8.575, 9.169, 14.928], [7.736, 1.74, 16.211], [7.455, 6.876, 19.318], [0.164, 8.248, 14.811], [4.514, 7.14, 17.414], [9.182, 10.198, 16.824], [10.318, 5.006, 14.37], [1.813, 3.538, 15.056], [0.884, 9.538, 16.263], [5.731, 6.298, 14.098], [4.403, 9.087, 16.216], [4.403, 4.617, 15.653], [2.378, 3.896, 19.574], [6.85, 5.994, 16.609], [2.887, 0.805, 13.846]]}, "run_times": ["melt and quench of 2 cells with the learned potential PET-MAD, 64 runs (161 atoms): 2,178 to 7,550 s each on 4 vCPUs (AMD EPYC, Intel Xeon).", "r²SCAN relaxation, 127 runs (161 atoms): 115 to 838 s each on 16 vCPUs (AMD EPYC, Intel Xeon).", "HSE06 single point, 4 runs (161 atoms): 594 to 730 s each on 16 vCPUs (AMD EPYC)."]}